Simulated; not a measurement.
{"formula": "Fe6Co2N", "space_group": "I4/mmm", "property": "electric field gradients and quadrupole couplings", "method": {"name": "r²SCAN", "program": "dft", "known_error": "In our tests on 74 crystals, none a known magnet or with a U, 83 quadrupole couplings lay typically 10% from the measured ones, but small ones can be far off, and in four salts with nearly degenerate d orbitals Fe's Mössbauer splittings were mostly 1.6 to 3 times too large."}, "notes": ["The gradients are for atoms at rest. Vzz is the tensor's principal value of largest size. A coupling is the size of eQVzz/h, for the isotope's tabulated quadrupole moment Q (Stone, IAEA, INDC(NDS)-0833, 2021). A site's number counts its element's sites in the structure's order.", "The gradients are those of the magnetic state, whose order, uneven filling of the orbitals or slight distortion can give a site a gradient or an asymmetry that the structure's symmetry forbids. Where it makes a site's atoms differ, the largest is given. An NQR line leaves out the hyperfine field of that order, which would split it.", "The remaining notes are on the crystal's structure and ground state.", "r²SCAN can give a metal moments that are too large, or that the real one lacks, and can choose the wrong order."], "caution": "Some of these results are doubtful; see the notes after them.", "structure": {"cell": {"a": 5.746, "c": 6.107}, "sites": [["Fe", "4e", 0, 0, 0.2985], ["Fe", "8h", 0.2425, 0.2425, 0], ["Co", "4d", 0, 0.5, 0.25], ["N", "2a", 0, 0, 0]], "relaxed_in": "r²SCAN", "starting_structure": "a calculated one from the Open Quantum Materials Database"}, "values": {"sites": {"Fe1": {"Vzz_1e21_V_per_m2": -3.94, "asymmetry": 0.0}, "Fe2": {"Vzz_1e21_V_per_m2": -3.98, "asymmetry": 0.34}, "Co": {"Vzz_1e21_V_per_m2": 1.26, "asymmetry": 0.0, "Vzz_axis": "along c", "isotope": "59Co", "quadrupole_coupling_size_MHz": 12.8, "highest_NQR_line_MHz": 2.74}, "N": {"Vzz_1e21_V_per_m2": -2.51, "asymmetry": 0.0, "isotope": "14N", "quadrupole_coupling_size_MHz": 1.24, "highest_NQR_line_MHz": 0.932}}}, "ground_state": {"method": "r²SCAN", "program": "dft", "energy_above_hull_meV_per_atom": 67, "magnetic_order": "ferromagnetic"}, "notes_on_the_results": {"notes": ["By Löwdin's projections, Co's d orbitals hold 7.73 electrons, and dxy + dx²−y² − (dxz + dyz)/2 − dz² is +0.05, with z along the axis of Vzz. These counts move charge from anions to cations, so they compare only between sites with like neighbours, and to about 0.03 electron. A positive imbalance makes Vzz more positive, but uneven p orbitals, which aren't counted, often outweigh it.", "At Fe1, Fe2 and N, a coarser mesh of k-points may change the gradient by up to a quarter, or by 0.04 × 10²¹ V/m² where it is small."]}, "run_times": {"this_property": ["r²SCAN single point with electric field gradients, 2 runs (9 atoms, spin-polarised): 32 s (1,944 k-points) and 41 s (16×16×16 k-mesh) on 16 vCPUs (AMD EPYC).", "r²SCAN single point (9 atoms, 864 k-points, spin-polarised): 78 s on 4 vCPUs (AMD EPYC).", "Together these used 25 vCPU-minutes."]}}